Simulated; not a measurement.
{"formula": "EuIBr", "space_group": "Pnma", "property": "magnetic ordering temperature, exchange couplings and magnons", "method": {"name": "r²SCAN+U (U = 5.4 eV on Eu) linear response, with a classical Monte Carlo", "program": "The DFT code and UppASD 6.0.2", "known_error": "It gave 0.5 to 2.9 times the measured one, and came within a quarter for none."}, "notes": ["These values belong to the calculated collinear order, which may well not be the real one, and another order would have others.", "The spins are turned slightly, with all the electrons free to relax, and the energy is mapped on E = −Σ J e·e over pairs of unit vectors, so a positive J favours parallel spins.", "The model leaves out anisotropy, which can hold a collinear order against a small gain.", "The Curie–Weiss temperature is much rougher than an ordering temperature, and can have the wrong sign where couplings compete.", "A coupling's neighbours are the number of such pairs that an atom of its first site has, on average.", "With the same couplings, quantum spins S would have mean-field and Curie–Weiss temperatures (S + 1)/S times as large as these classical ones.", "The model leaves out the spins' dipolar energy, which matters where they order at a few kelvin.", "With a U the couplings and magnons may still be too strong. Classical spins order too low, which can hide that in the temperature.", "The values leave out spin–orbit coupling.", "The remaining notes are on the crystal's structure and ground state.", "r²SCAN can make the volume of a compound of divalent Eu 5% too small.", "r²SCAN puts europium's filled 4f states too high, so the real gap may be much wider than r²SCAN's.", "With spin–orbit coupling a gap in r²SCAN+rVV10 is usually too narrow, so it needn't be nearer the real one than the gap without.", "r²SCAN+rVV10 can choose the wrong magnetic order, or give one to a crystal that really has none."], "caution": "Some of these results are doubtful; see the notes after them.", "values": {"curie_temperature_K": null, "mean_field_temperature_K": null, "curie_weiss_temperature_K": 3.3, "model_keeps_the_order": false, "magnon_bandwidth_meV": null, "mean_spins_with_what_they_induce_μB": {"Eu": 7.0}, "chief_couplings": [{"pair": "Eu–Eu", "distance_Å": 4.74, "neighbours": 2, "J_meV": 0.01}, {"pair": "Eu–Eu", "distance_Å": 4.78, "neighbours": 2, "J_meV": 0.03}, {"pair": "Eu–Eu", "distance_Å": 5.11, "neighbours": 2, "J_meV": 0.18}, {"pair": "Eu–Eu", "distance_Å": 5.41, "neighbours": 4, "J_meV": 0.15}, {"pair": "Eu–Eu", "distance_Å": 5.72, "neighbours": 2, "J_meV": 0.13}, {"pair": "Eu–Eu", "distance_Å": 6.73, "neighbours": 4, "J_meV": -0.12}]}, "structure": {"cell": {"a": 8.339, "b": 4.743, "c": 9.686}, "sites": [["Eu", "4c", 0.2265, 0.25, 0.1291], ["I", "4c", 0.4734, 0.25, 0.8327], ["Br", "4c", 0.3554, 0.25, 0.4356]], "relaxed_in": "r²SCAN+rVV10", "starting_structure": "a measured one from the Crystallography Open Database"}, "ground_state": {"method": "r²SCAN+rVV10", "program": "dft", "energy_above_hull_meV_per_atom": 0, "magnetic_order": "ferromagnetic"}, "notes_on_the_results": {"notes": ["Europium's couplings are weak, so they can be sensitive to the PAW data, to the U, and to the orbitals on which that acts, which here are orthogonalised pseudo-atomic ones.", "In this calculation it is an insulator.", "All of one atom's couplings add up to: Eu +0.85 meV. The model fades them out between 7 and 14 Å, and each sum is of the faded ones, though the chief couplings are given whole.", "Cooled in UppASD, the model ends in a spiral with a period of about 17 Å, 0.05 meV per spin below this order. That gain is 9.8% of the cooled state's energy. In that state the Eu–Eu pairs at 5.41 Å that are parallel in this order have a mean cosine of +0.66, and the Eu–Eu pairs at 6.73 Å that are parallel in this order have a mean cosine of −0.14.", "In a classical Monte Carlo (UppASD) the cooled state orders at 2.1 K, against 3.7 K in mean field. Since that state isn't the collinear order that was calculated, neither of its temperatures is given as a value. Couplings from small turns may not hold so far from the calculated order, so they suggest only that turning some spins would lower it.", "The response is on a k-mesh of 54 points, with a smearing of 0.05 eV."]}, "run_times": {"this_property": ["r²SCAN+U single point (12 atoms, 54 k-points, spin-polarised, light settings): 23 s on 4 vCPUs (AMD EPYC).", "r²SCAN+U single point with exchange couplings (12 atoms, 54 k-points, spin-polarised): 10 min on 8 vCPUs (Intel Xeon).", "UppASD, classical Heisenberg Monte Carlo temperature scan with the model's ground state (4 spins and 248 couplings per cell, supercells of some thousands of spins): 92 s on 2 vCPUs (AMD EPYC).", "Together these used 88 vCPU-minutes."]}}